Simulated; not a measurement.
{"series": "HI* + F* → HF* + I* on Mo(110)", "what_changes": "the layer that covers the face", "about": "These values are gathered from the members' own records, and the series may have further members that aren't given here. A pair of members is compared in the methods that have both. The methods disagree on it if two put it in opposite orders, each by more than any stated margin, and it's otherwise too close to tell if one is within that margin. Signs are counted likewise. A percentage is null where the mean size is within the margin. Agreement between methods doesn't show that they're right.", "quantities": [{"quantity": "the top above the reactants, in eV", "methods_and_checks": ["Plane-wave PAW DFT. rev-vdW-DF2 made the structures and vibrations, from starts that learned potentials proposed, and r²SCAN+rVV10, optB88-vdW and RPBE are single points on those structures. optB88-vdW is close kin to rev-vdW-DF2, so their agreement shows little. RPBE has no dispersion, so it binds large fragments too weakly, to the slab and to each other. A star marks what is adsorbed. Energies are electronic, with no zero-point energy unless they say so. PET-MAD ran with D3 dispersion. A covered cell keeps its whole layer, and no barrier to getting through that is counted. Against 15 barriers of small molecules on Ru, Rh, Ir and NiAl, derived from measurements (three are those of functionals that match molecular beams, one of them RPBE), the mean absolute error was 0.41 eV (46% of the mean size) in rev-vdW-DF2, 0.50 (55%) in r²SCAN+rVV10, 0.35 (39%) in optB88-vdW and 0.16 (18%) in RPBE. On average rev-vdW-DF2 put the 7 from the gas 0.56 eV (77%) too low, the 5 splittings on the surface 0.29 eV (31%) too low and the 3 recombinations 0.28 eV (22%) too high. In rev-vdW-DF2, 29 differences between them of over 0.2 eV (0.87 on average) were 58% off, and 86% had the right sign. So rev-vdW-DF2 missed our pass mark (0.2 eV and 25%, with differences under 50% off and 85% right in sign). RPBE met it. Trends between faces are barely tested. No measured case had a halogen, a precursor or a large ligand, or was on Mo or a silicide. That check is of clean faces. Among spectators only two values were checked, water's binding among O on Ru and CO's barrier to burning among O on Rh (with 0.44 of a layer, against the measured 0.5), and the mean absolute error was 0.18 eV (20% of the mean size) in rev-vdW-DF2, 0.33 (37%) in r²SCAN+rVV10, 0.18 (21%) in optB88-vdW and 0.27 (30%) in RPBE. These are too few for a pass."], "members": [{"member": "none", "rev-vdW-DF2": 0.04, "r²SCAN+rVV10": 0.07, "optB88-vdW": 0.05, "RPBE": 0.06}, {"member": "F*, 12 in the cell, or 10.7 a nm²", "note": "Its own record lists doubts. ", "rev-vdW-DF2": 0.23, "r²SCAN+rVV10": 0.22, "optB88-vdW": 0.29, "RPBE": 0.35}], "agreement": {"margin": 0.05, "all methods but RPBE": {"on_each_member's_sign": {"agree": 1, "disagree": 0, "too_close_to_tell": 1}, "on_each_pair's_order": {"agree": 1, "disagree": 0}}, "all methods": {"on_each_member's_sign": {"agree": 1, "disagree": 0, "too_close_to_tell": 1}, "on_each_pair's_order": {"agree": 1, "disagree": 0}}, "r²SCAN+rVV10 against rev-vdW-DF2": {"on_each_member's_sign": {"agree": 1, "disagree": 0, "too_close_to_tell": 1}, "on_each_pair's_order": {"agree": 1, "disagree": 0}, "mean_difference": 0.01, "mean_absolute_difference_as_percent_of_the_mean_size": 14.8, "mean_absolute_difference_in_changes_between_members_as_percent_of_their_mean_size": 21.1}, "optB88-vdW against rev-vdW-DF2": {"on_each_member's_sign": {"agree": 1, "disagree": 0, "too_close_to_tell": 1}, "on_each_pair's_order": {"agree": 1, "disagree": 0}, "mean_difference": 0.035, "mean_absolute_difference_as_percent_of_the_mean_size": 25.9, "mean_absolute_difference_in_changes_between_members_as_percent_of_their_mean_size": 26.3}, "RPBE against rev-vdW-DF2": {"on_each_member's_sign": {"agree": 1, "disagree": 0, "too_close_to_tell": 1}, "on_each_pair's_order": {"agree": 1, "disagree": 0}, "mean_difference": 0.07, "mean_absolute_difference_as_percent_of_the_mean_size": 51.9, "mean_absolute_difference_in_changes_between_members_as_percent_of_their_mean_size": 52.6}}}]}